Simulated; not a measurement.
{"fragment": "Ti(N(CH3)2)2Cl2", "formula": "TiC4H12N2Cl2", "covered_by": "N(CH3)2*, 5 in the cell, or 3.7 a nm²", "face": "γ-TiAl(110)", "about": "Part of a network of reactions for the thermal atomic layer deposition of TiAl on itself. The slab was cut from the crystal at rev-vdW-DF2's lattice (a = 2.808, c = 4.064 Å), and is 8.4 Å thick, with its lowest 57% of atoms held and Al outermost. Its indices are those of the usual four-atom cell, whose a is √2 times that one. In rev-vdW-DF2 it had the lowest surface energy, by only 1 to 3%, of 8 endings of 5 low-index faces that aren't polar, each in its smallest cell, at chemical potentials midway between those of the film's equilibria with its two neighbouring solids. In rev-vdW-DF2's tests of this slab with Cl, CO and an adatom, a finer k-mesh than the energies' moved an energy of adsorption by up to 0.02 eV (1.3%), a wider cell (where the site was the same) by 0.02 eV (1.4%), and more held layers by 0.09 eV (6.0%), where the percentages are of those energies' mean size. The film is taken to be this form of the crystal, though it may grow in another, or be amorphous. The clean slab has no moment in rev-vdW-DF2, but r²SCAN+rVV10 has a magnetic state that is 5 meV an atom lower, which isn't used.", "method": "Plane-wave PAW DFT in our DFT code. rev-vdW-DF2 made the structures and vibrations, from starts that learned potentials proposed, and r²SCAN+rVV10, optB88-vdW and RPBE are single points on those structures. optB88-vdW is close kin to rev-vdW-DF2, so their agreement shows little. RPBE has no dispersion, so it binds large fragments too weakly, to the slab and to each other. A star marks what is adsorbed. Energies are electronic, with no zero-point energy unless they say so. PET-MAD ran with D3 dispersion. The slab is Al48Ti36, with its lowest 48 atoms held, in a cell of 1.37 nm² by 30 Å, with a dipole correction. Its k-mesh is 2×2 shifted for structures and 3×3 for energies, which are extrapolated from a Gaussian smearing of 0.2 eV. Each energy had a search for lower electronic states. rev-vdW-DF2's also tested for a magnet, and the other methods have spin only where it found one. In a bond or a structure the slab's atoms are marked (s) and the layer's (l), and z is from the slab's highest atom under the layer alone. Atoms count as bonded within 1.22 times the sum of their covalent radii plus 0.1 Å, and hollows of different stacking aren't told apart. Wavenumbers are with the slab held still, so by the reduced mass the stretch of a bond to one of its atoms is too low, by up to about half where that atom is much the lighter. The layer is held still too, so the stretch of a heavy atom's bond to one of its light atoms can be several times too low. The layer's copies are spectators, and whatever the equation names is added to them. Every structure has that same count, which stay whole on the slab but are arranged anew, and its energy is taken against the layer alone, as its own search arranged it, which needn't be the lowest way. What is added can squeeze the spectators into the rest of a small cell, which can cost more than on a wide face at this coverage. Only a metal atom that is added, bare or in a complex, may bond to spectators, and not if one of its ligands is their like. Any other bond to one counts as another species, and so as another step. Whether such a layer would form, or last at a process's temperature, isn't tested here.", "the_layer_alone_in_rev-vdW-DF2": {"copies_by_their_bonds": {"N to 2 Al": 4, "N to 1 Al": 1}}, "known_errors": ["Against 9 binding energies of H, O and small molecules on Ru, Rh and Ir, derived from measurements, the mean absolute error was 0.33 eV (29% of the mean size) in rev-vdW-DF2, 0.49 (43%) in r²SCAN+rVV10, 0.33 (29%) in optB88-vdW and 0.29 (25%) in RPBE. In rev-vdW-DF2, all of them were too strong. RPBE's error is mostly that of NH₃ and two alkanes, which it binds too weakly or not at all. In rev-vdW-DF2, 7 differences between them of over 0.2 eV (0.61 on average) were 25% off, and 100% had the right sign. So rev-vdW-DF2 missed our pass mark (0.2 eV and 25%, with differences under 50% off and 85% right in sign). Trends between faces are barely tested. No measured case had a halogen, a precursor or a large ligand, or was on Mo or a compound.", "In all 26 whole reactions that were checked against tabulated enthalpies (of metal halides, carbonyls and RuO₄), all four methods put the way from the gaseous precursor to the film too far uphill, by a mean 1.6 to 1.9 eV a molecule (47% to 57% of the mean size). Their spread doesn't show this error, and how it's shared among the steps is unknown.", "That check is of clean faces. Among spectators only two values were checked, water's binding among O on Ru and CO's barrier to burning among O on Rh (with 0.44 of a layer, against the measured 0.5), and the mean absolute error was 0.18 eV (20% of the mean size) in rev-vdW-DF2, 0.33 (37%) in r²SCAN+rVV10, 0.18 (21%) in optB88-vdW and 0.27 (30%) in RPBE. These are too few for a pass.", "A lower arrangement may exist. A fragment that is no step's reactant has seldom had such a start.", "Of 161 random states and tops on covered faces, a search twice as long from another seed found one lower by over 0.1 eV for 29 (18%), by 1.12 eV at most, and only a higher one for 25. It found one for 1 of the 2 that had none.", "In 14 random cases with no spin in the narrower cells, VASP's r²SCAN+rVV10 gave the saddles' heights over their two ends within 0.008 eV of this program's on average (1.0% of their mean size), and 0.04 eV at worst."], "search": "The learned potential PET-MAD relaxed 56 starts, and then 48 changes to the lowest. The starts brought the free molecule down onto the layer or into a hole in it, or took its poses from the clean face, so a lower form may lie behind a barrier. Some were set aside, as a spectator broke up (2 starts). Another learned potential relaxed the lowest again. DFT relaxed 6 of the proposed structures.", "reaction": "Ti(N(CH3)2)2Cl2(g) → Ti(N(CH3)2)2Cl2*", "its_energy_eV": {"covered": {"rev-vdW-DF2": -0.59, "r²SCAN+rVV10": -0.64, "optB88-vdW": -0.84, "RPBE": 0.56, "range": "1.40 eV, 213% of their mean size (0.25 eV without RPBE)", "signs": "differ, but only by RPBE's"}, "clean": {"rev-vdW-DF2": -2.32, "r²SCAN+rVV10": -2.51, "optB88-vdW": -2.41, "RPBE": -0.43}}, "rise_from_the_clean_face_eV": {"rev-vdW-DF2": 1.74, "r²SCAN+rVV10": 1.87, "optB88-vdW": 1.57, "RPBE": 0.99, "range": "0.88 eV, 57% of their mean size (0.30 eV without RPBE)", "signs": "agree"}, "entrance": {"about": "A rough estimate of what it costs to get through the layer. PET-MAD pressed the molecule through the layer onto the slab and lifted it off in several ways, and DFT relaxed only the highest point of the lowest one or two, with the height of its centre held and springs that keep its bonds from stretching far, which can raise it. A point whose layer then moved by over 0.8 Å is passed over, so the easiest way in may be lower. It lay 2.0 Å from the slab. That is no saddle, it includes any rearranging of the layer, and the factor has no entropy. The layer moved by up to 0.6 Å in that relaxation, so a point further in may lie higher.", "above_the_free_molecule_eV": {"rev-vdW-DF2": 0.74, "r²SCAN+rVV10": 0.55, "optB88-vdW": 0.49, "RPBE": 3.52, "range": "3.03 eV, 229% of their mean size (0.25 eV without RPBE)", "signs": "agree"}, "°C": [200, 300, 400], "log10_Boltzmann_factor": {"rev-vdW-DF2": [-7.9, -6.5, -5.5], "r²SCAN+rVV10": [-5.8, -4.8, -4.1], "optB88-vdW": [-5.2, -4.3, -3.7], "RPBE": [-37.5, -31.0, -26.4], "range": [32.3, 26.7, 22.7], "range_without_RPBE": [2.7, 2.2, 1.8]}}, "in_rev-vdW-DF2": {"bonded": "it lies clear of the slab", "bonded_on_the_clean_face": "Ti to 4 Al and 1 Ti; N to 1 Al (×2); Cl to 1 Al (×2)", "bonds_to_the_slab_Å": "none, and the nearest contact is 3.40 Å", "own_bonds_Å": {"Ti1–N6": 1.87, "C2–N6": 1.45, "N6–C7": 1.46, "Ti1–N15": 1.88, "C11–N15": 1.46, "N15–C16": 1.45, "Ti1–Cl20": 2.24, "Ti1–Cl21": 2.27}, "bader_charge_e": -0.06, "bader_charges_e": {"Ti1": 1.92, "C2": 0.34, "N6": -1.1, "C7": 0.32, "C11": 0.33, "N15": -1.1, "C16": 0.35, "Cl20": -0.61, "Cl21": -0.63}, "work_function_eV": {"the_layer_alone": 3.38, "with_it": 3.49}, "wavenumbers_cm-1": "18 21 31 45 49 59 67 81 101 103 113 119 135 151 183 194 200 228 251 289 300 308 331 386 448 576 594 935 939 1039 1040 1052 1053 1101 1102 1135 1148 1242 1244 1385 1388 1407 1410 1413 1413 1430 1432 1434 1438 1453 1457 2869 2874 2880 2884 2913 2920 2925 2928 2971 2979 3025 3030", "to_the_nearest_spectators_Å": ["H9–H(l) 2.34", "Cl21–H(l) 2.84", "Cl21–H(l) 2.86"], "structure_Å": "Ti1 0.00 0.00 5.17; C2 -1.13 -2.76 5.62; H3 -1.60 -2.26 6.48; H4 -1.92 -3.20 4.99; H5 -0.50 -3.59 6.00; N6 -0.32 -1.82 4.86; C7 0.35 -2.42 3.72; H8 0.91 -1.67 3.14; H9 1.05 -3.21 4.05; H10 -0.38 -2.89 3.03; C11 2.27 1.50 5.88; H12 2.64 1.57 6.92; H13 3.07 1.81 5.19; H14 1.43 2.21 5.77; N15 1.83 0.14 5.58; C16 2.89 -0.84 5.67; H17 2.51 -1.85 5.45; H18 3.34 -0.85 6.68; H19 3.70 -0.61 4.94; Cl20 -1.22 0.72 6.91; Cl21 -0.38 1.25 3.32; H(l) 2.80 -3.25 2.50; H(l) -2.60 2.85 2.53; H(l) -2.58 -0.40 2.53"}, "notes": ["Ti(N(CH3)2)2Cl2* is bound differently on the clean face (Ti to 4 Al and 1 Ti; N to 1 Al (×2); Cl to 1 Al (×2)), so the two faces' values are of unlike states."], "run_times": ["a search for a fragment's layers with the learned potential PET-MAD (192 atoms): 5,707 s on 16 vCPUs (AMD EPYC).", "anneals by molecular dynamics, and relaxations with a learned potential, and not DFT (129 atoms): 104 s on one shared H100.", "relaxations with a learned potential, and not DFT, 2 runs (129 to 150 atoms): 1 to 3 s each on one shared H100.", "rev-vdW-DF2 relaxation of a slab in our DFT code, 11 runs (129 to 150 atoms): 115 to 1,238 s each on 16 vCPUs (AMD EPYC, Intel Xeon).", "rev-vdW-DF2 single point on a slab in our DFT code, with a search for lower electronic states, 7 runs (129 to 150 atoms): 36 to 1,577 s each on 16 vCPUs (AMD EPYC, Intel Xeon).", "a search for a fragment's poses with the learned potential PET-MAD (105 atoms): 1,780 s on 16 vCPUs (AMD EPYC).", "a search for a fragment's poses among spectators with the learned potential PET-MAD (150 atoms): 1,584 s on 16 vCPUs (AMD EPYC).", "r²SCAN+rVV10 single point on a slab in our DFT code, with a search for lower electronic states, 4 runs (129 to 150 atoms): 206 to 287 s each on 16 vCPUs (AMD EPYC).", "optB88-vdW single point on a slab in our DFT code, with a search for lower electronic states, 3 runs (129 to 150 atoms): 66 to 118 s each on 16 vCPUs (AMD EPYC, Intel Xeon).", "RPBE single point on a slab in our DFT code, with a search for lower electronic states, 3 runs (129 to 150 atoms): 57 to 113 s each on 16 vCPUs (AMD EPYC, Intel Xeon).", "rev-vdW-DF2 force constants of an adsorbate by finite differences in our DFT code, 4 runs (150 atoms): 673 to 932 s each on 16 vCPUs (AMD EPYC).", "rev-vdW-DF2 relaxation with a molecule's height held in our DFT code, with the learned potential PET-MAD choosing the steps (150 atoms): 395 s on 16 vCPUs (AMD EPYC).", "optB88-vdW single point on a slab in our DFT code, with a search for lower electronic states (150 atoms): 251 s on 32 vCPUs (AMD EPYC).", "RPBE single point on a slab in our DFT code, with a search for lower electronic states (150 atoms): 1,600 s on 32 vCPUs (Intel Xeon)."]}